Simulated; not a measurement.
{"formula": "Be3Al2Si6O18", "space_group": "P6/mcc", "property": "a first look at the mean thermal expansion and, from orthorhombic up, each axis's", "method": {"name": "quasi-harmonic phonons in a learned potential, starting from the crystal as relaxed in r²SCAN", "program": "the learned potential PET-MAD", "settings": {"potential": "PET-MAD"}, "run_in": "PET-MAD", "by_quantity": ["bulk modulus: PET-MAD, Reuss's bound at 300 K, on a structure that the potential relaxed and DFT didn't", "Grüneisen parameter: PET-MAD, quasi-harmonic to first order, on a structure that the potential relaxed and DFT didn't, at 300 K", "heat capacity: PET-MAD, quasi-harmonic to first order, at constant pressure, on a structure that the potential relaxed and DFT didn't, at 300 K", "linear thermal expansion: PET-MAD, quasi-harmonic to first order, on a structure that the potential relaxed and DFT didn't, at 300 K; a mean over directions", "mean linear thermal expansion: PET-MAD, quasi-harmonic to first order, on a structure that the potential relaxed and DFT didn't; a mean over directions"], "in_general": "The potential, not DFT, relaxes the crystal, whose phonons are calculated with it pulled and pushed. Grüneisen's relation gives the expansion, at the volume of 0 K. A potential's phonons can change erratically with strain. Which axis expands most is often wrong. The potential gives the forces and stresses. Our own scripts relax the crystal and take its compliance and force constants by finite differences, phonopy interpolates those, and the scripts sum over the modes.", "caveats": ["This first-order formula was chosen here over the full quasi-harmonic one because it matched measured expansions better, and this crystal may have been among those compared."]}, "caution": "Some of these results are doubtful; see the notes after them.", "values": {"mean_linear_thermal_expansion_at_300_K_by_a_learned_potential_in_10⁻⁶/K": 0.0, "mean_linear_thermal_expansion_from_300_to_1000_K_by_a_learned_potential_in_10⁻⁶/K": 1.8, "mean_Grüneisen_parameter_at_300_K_by_a_learned_potential": 0.0, "thermal_pressure_coefficient_at_300_K_by_a_learned_potential_in_MPa/K": 0.0, "Reuss_bulk_modulus_at_300_K_by_a_learned_potential_in_GPa": "172.2 (and 176.5 at 0 K without vibrations)", "heat_capacity_at_constant_pressure_at_300_K_by_a_learned_potential_in_J/(K·mol_of_atoms)": 15.1, "thermal_expansion_along_a_at_300_K_by_a_learned_potential_in_10⁻⁶/K": 1.2, "thermal_expansion_along_b_at_300_K_by_a_learned_potential_in_10⁻⁶/K": 1.2, "thermal_expansion_along_c_at_300_K_by_a_learned_potential_in_10⁻⁶/K": -2.5}, "structure": {"cell": {"a": 9.215, "c": 9.212}, "sites": [["Be", "6f", 0.5, 0, 0.25], ["Al", "4c", "1/3", "2/3", 0.25], ["Si", "12l", 0.1157, 0.3881, 0], ["O", "12l", 0.0738, 0.7633, 0], ["O", "24m", 0.1453, 0.4991, 0.1454]], "relaxed_in": "r²SCAN", "starting_structure": "a measured one from the Crystallography Open Database"}, "notes_on_the_results": {"notes": ["Thermal expansion, quasi-harmonic to first order, in the learned potential PET-MAD, which learned r²SCAN. The potential itself relaxed the crystal, to 11.69 Å³ per atom, and every value here is for that structure, which DFT didn't relax. The phonons are on a dense mesh, with the crystal pulled and pushed a little. The axes are those of its cell in P6/mcc, with a = 9.21 and c = 9.22 Å. The values along them are very unsure: the length of our pulls alone can part two equivalent directions by 10 × 10⁻⁶/K, as it did when hcp Zr was treated as orthorhombic. It leaves out electrons, spins, defects, melting and other changes of phase, and any anharmonicity beyond the modes' shift with strain.", "At 300 K the mean linear coefficient is 0.0 × 10⁻⁶/K: 1.2 across c and −2.5 along c. The mean coefficient is −1.3 at 100 K, −1.0 at 200 K, 0.8 at 400 K, 1.4 at 500 K, 2.1 at 700 K, 2.6 at 1000 K and 2.8 at 1300 K, and averages 1.8 from 300 to 1000 K. The modes and the stiffness are kept as at 0 K, so a real crystal's coefficient usually rises further when hot.", "At 300 K the coefficient is the mean Grüneisen parameter, 0.00, times the heat capacity, 2.13 J/(K cm³), over three times the bulk modulus, 171.8 GPa by Reuss's bound, all at the volume that zero-point motion gives at 0 K. The first two multiply to the thermal pressure coefficient, by which the pressure rises at fixed volume: 0.00 MPa/K.", "The lowest third of the modes, at 232 cm⁻¹ on average and with 74% of their kinetic energy on O, have a Grüneisen parameter of −1.04, and add −2.1 × 10⁻⁶/K to the mean coefficient. For the middle third (483 cm⁻¹, 60% on O) those are 0.83 and 1.2, and for the highest (908 cm⁻¹, 53% on O) 1.43 and 0.9.", "Modes with a negative Grüneisen parameter, which stiffen as the crystal swells, take 2.3 × 10⁻⁶/K from the mean coefficient, which is more than the rest adds. They lie at 172 cm⁻¹ on average, with 79% of their kinetic energy on O.", "If the cell were held, the thermal pressure would grow by 0.23 across c and −0.39 along c, in MPa/K. The compliances that turn that into strain, at the volume of 0 K, are S₁₁ + S₁₂ = 3.07, S₁₃ = −1.26 and S₃₃ = 4.73 per TPa.", "Zero-point motion changes the static crystal's volume by +0.80%, and warming to 300 K by a further −0.07%. That takes the bulk modulus from the static crystal's 176.5 GPa to 172.2. The heat capacity at 300 K is 15.1 J/(K·mol of atoms) at constant volume, and 15.1 at constant pressure."], "on_the_method": {"caveats": ["The phonons are on a dense mesh, with the crystal pulled and pushed a little. The axes are those of its cell in P6/mcc, with a = 9.21 and c = 9.22 Å. The values along them are very unsure: the length of our pulls alone can part two equivalent directions by 10 × 10⁻⁶/K, as it did when hcp Zr was treated as orthorhombic. It leaves out electrons, spins, defects, melting and other changes of phase, and any anharmonicity beyond the modes' shift with strain."]}}, "run_times": {"this_calculation": ["The learned potential PET-MAD, relaxation (58 atoms): 24 s on 4 vCPUs (AMD EPYC).", "The learned potential PET-MAD, relaxation, and quasi-harmonic phonons in supercells (58-atom unit cell): 13 min on 16 vCPUs (AMD EPYC).", "Together these used 3.6 vCPU-hours."]}}